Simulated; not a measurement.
{"material": "amorphous SiO₂/largely crystalline HfO₂ with an oxide layer of 50% Ge and 50% Ra", "family": "dipole layers between amorphous silica and largely crystalline hafnia", "design": {"dopant": "Ra", "codopant": "Ge", "share": 50}, "added_cations_1e14_per_cm2": {"Ge": 3.63, "Ra": 3.63}, "method": "Learned potentials made this structure. NEP89 quenched the two films, and PET-MAD relaxed them, and then, with every mass set to 25 u, melted the middle of the stack at 5000 K, held it at 3200 K for 4.5 ps, cooled it to 1400 K in 9 ps and then to 100 K, and relaxed it. r²SCAN at 500 eV (PAW, Γ point, dipole correction) then relaxed it for up to 12 steps, towards 0.12 eV/Å. Atoms tagged 0 stayed where the potentials put them, and those tagged 2 moved as one body. The undoped stacks' and crystalline oxides' values were calculated beforehand in the DFT code, with the same PAW files. A threshold shift is the vacuum step of a blank, which is the same stack with a layer of HfO₂, less this stack's.", "check_against_measurements": "This method missed its check: for six elements, differences between mean shifts were 0.32 V off, where 0.25 was allowed and predicting no change gives 0.44. That supports a large change's direction, and not its size. The other quantities are unchecked. No measured shift was compared for Ge. No measured shift was compared for Ra.", "limits": "There is no silicon channel, gate metal or fixed charge, and the layer was put at the interface by hand. The potentials have no explicit long-range electrostatics. PET-MAD's energies favour large dipoles more than r²SCAN's do, so it probably exaggerates differences between layers. The slab's free faces can set its gap. The melt's height is fixed by an assumed volume for each oxide, which the added thickness mostly repeats.", "note": "This is one small glass. Its step scatters from glass to glass by 0.6 to 1.2 V, depending on the layer, so only the mean of many is a prediction. A state's shares are as the DFT code divides it among the atoms, and another division would give other shares.", "zero_of_the_shifts": "The blank only adds HfO₂ to HfO₂, which should shift nothing, yet its vacuum step lies 0.26 ± 0.05 V from that of the stack with no layer, for an unknown cause. So the zero of these shifts is unsure by about that much, and those from the blank were mostly more negative than the measured ones.", "threshold_shift_of_all_cells_V": {"mean": -0.895, "standard_error": 0.082, "cells": 118, "mean_from_the_stack_with_no_layer": -0.644}, "r2SCAN": {"vacuum_step_hafnia_less_silica_eV": 0.28, "slab_gap_eV": 3.406, "highest_filled_state_shares": {"O": 0.94, "Si": 0.0, "Hf": 0.05, "Ge": 0.0, "Ra": 0.01}, "lowest_empty_state_shares": {"O": 0.67, "Si": 0.08, "Hf": 0.05, "Ge": 0.16, "Ra": 0.03}, "threshold_shift_V": -1.824, "largest_force_left_eV_per_angstrom": 0.079, "dopants": {"Ge": {"effective_coordination_number": 4.22, "oxygen_bond_angstrom": 1.765, "share_of_its_oxygens_on_Si": 0.38, "share_of_its_oxygens_on_Hf": 0.31}, "Ra": {"effective_coordination_number": 6.57, "oxygen_bond_angstrom": 2.807, "share_of_its_oxygens_on_Si": 0.09, "share_of_its_oxygens_on_Hf": 0.91}}, "Si_O_Si_bridges": 44, "oxygens_on_one_Si": 8, "O_O_bonds": 0}, "structure_from_the_learned_potentials": {"cell_angstrom": [10.5, 10.5, 30.0], "elements": "O Si Si Si O O O Si O O O O O O O Si O O Si Si O O Si O O Si O O Si O Si O Si O Si O O O Si O O O O O Si Si O O O Si O O O O Si O O Si O O O O O Si O Si O Si Si Si O O O O O Hf O Hf O O Hf Hf Hf Hf Hf O O O Hf O O O O Hf O Hf O O O O O O O O O O O O O Hf O Hf Hf O Hf Hf O O O O Hf Hf O O O Hf O O Hf O Hf Hf Hf O O O Hf O O O O Hf O O O O Ge Ra Ge O Ra O Ra O O Ge O Ra O O Ge O O O", "tags": "11101010011010101100010010001110100001111110111101101010100001010011101011112111111121212122222122121222122212212221111121112221112222112212212111111111111111111111", "positions_angstrom": [[7.14, 2.193, 15.55], [7.505, 10.009, 10.213], [2.375, 7.609, 11.395], [6.634, 8.382, 7.625], [6.907, 0.995, 10.515], [3.826, 2.789, 8.94], [9.127, 10.294, 10.154], [9.465, 2.589, 8.393], [0.504, 2.255, 7.929], [5.309, 8.001, 13.236], [1.524, 7.633, 10.051], [0.215, 10.23, 7.886], [7.395, 9.19, 11.614], [9.564, 5.928, 6.206], [3.632, 0.168, 13.368], [0.152, 10.073, 6.251], [0.421, 4.158, 12.789], [6.462, 3.457, 11.204], [8.408, 1.641, 5.956], [4.251, 2.934, 7.4], [5.741, 6.997, 7.627], [2.752, 8.479, 14.681], [5.97, 5.375, 7.548], [7.142, 5.053, 6.484], [6.252, 6.142, 11.34], [5.689, 0.572, 6.218], [8.088, 7.968, 7.082], [10.138, 7.206, 8.516], [10.086, 1.015, 10.681], [4.377, 5.675, 13.228], [5.931, 4.783, 10.502], [8.391, 1.663, 7.591], [3.4, 3.382, 10.378], [6.766, 9.087, 9.067], [2.854, 0.858, 6.264], [1.548, 0.157, 5.592], [4.211, 0.313, 5.548], [1.1, 0.816, 10.103], [0.001, 7.051, 10.024], [4.23, 2.423, 14.351], [4.315, 4.693, 10.578], [9.578, 9.397, 13.199], [1.902, 3.924, 10.589], [4.683, 4.481, 7.101], [8.699, 8.455, 12.251], [2.382, 9.652, 13.643], [3.952, 7.435, 11.185], [9.425, 2.349, 10.007], [3.076, 2.492, 6.339], [6.88, 2.033, 11.775], [10.464, 5.513, 10.511], [6.43, 4.784, 8.984], [9.566, 7.777, 11.107], [9.149, 4.119, 7.996], [5.025, 6.757, 12.209], [2.651, 0.53, 7.874], [2.01, 8.927, 12.242], [9.586, 7.378, 6.982], [9.504, 0.503, 5.558], [8.792, 3.213, 5.557], [6.974, 1.133, 5.367], [3.57, 2.273, 11.568], [6.045, 9.573, 6.712], [4.121, 1.671, 12.93], [5.433, 1.809, 7.255], [8.686, 4.574, 6.502], [10.342, 1.157, 12.247], [10.181, 0.328, 13.628], [1.053, 4.922, 11.527], [1.196, 0.878, 8.508], [8.097, 2.318, 12.775], [10.424, 8.464, 6.085], [8.409, 2.83, 20.922], [3.878, 5.023, 18.763], [1.565, 2.452, 21.027], [8.367, 6.601, 18.925], [10.205, 1.19, 22.817], [3.215, 3.898, 20.447], [4.954, 8.023, 21.022], [9.466, 5.192, 19.655], [6.916, 9.08, 20.528], [10.337, 3.689, 20.493], [10.252, 9.086, 20.306], [5.023, 6.412, 19.671], [6.705, 4.969, 24.206], [1.535, 4.894, 20.318], [4.956, 8.921, 24.57], [3.091, 2.51, 18.873], [4.956, 7.553, 23.1], [6.375, 2.689, 18.695], [3.201, 3.719, 22.62], [6.705, 6.437, 22.811], [10.208, 3.718, 22.623], [10.204, 4.968, 24.209], [3.203, 1.189, 22.815], [1.548, 1.137, 19.409], [4.952, 3.672, 24.571], [1.458, 8.918, 24.572], [4.923, 1.034, 16.852], [10.204, 6.437, 22.816], [5.993, 10.353, 19.313], [1.457, 3.671, 24.583], [1.454, 0.86, 24.632], [8.455, 0.864, 24.631], [1.421, 10.279, 20.891], [8.451, 6.116, 24.63], [6.712, 3.716, 22.623], [4.956, 0.862, 24.624], [4.92, 5.018, 21.079], [4.956, 2.303, 23.099], [6.712, 8.966, 22.617], [4.833, 1.403, 18.969], [1.454, 7.552, 23.097], [1.454, 6.114, 24.63], [8.456, 7.555, 23.098], [3.088, 6.473, 14.511], [8.544, 10.206, 20.339], [7.658, 4.462, 14.512], [3.308, 10.425, 19.131], [1.397, 7.759, 20.898], [10.205, 10.215, 24.203], [2.983, 8.929, 20.537], [6.567, 7.774, 18.907], [9.885, 7.854, 18.691], [3.207, 6.438, 22.815], [6.707, 10.218, 24.202], [10.207, 8.967, 22.616], [9.958, 3.403, 15.258], [6.608, 3.68, 20.482], [6.717, 5.279, 19.265], [1.454, 2.305, 23.106], [8.457, 2.307, 23.104], [3.204, 10.214, 24.202], [8.46, 3.672, 24.581], [8.412, 7.652, 20.896], [0.07, 2.513, 18.894], [3.204, 4.967, 24.207], [6.709, 1.189, 22.812], [0.283, 10.284, 18.66], [4.957, 6.114, 24.633], [8.458, 8.921, 24.573], [5.662, 1.062, 15.08], [3.204, 8.966, 22.615], [3.441, 7.643, 18.999], [4.001, 6.458, 16.135], [1.172, 0.05, 14.204], [6.707, 8.15, 14.252], [1.356, 6.096, 18.079], [0.283, 4.694, 14.452], [6.512, 9.723, 14.964], [4.711, 8.807, 17.118], [8.522, 5.685, 17.092], [5.336, 4.276, 16.62], [5.741, 1.345, 12.756], [9.274, 1.056, 14.717], [8.468, 2.738, 14.476], [9.901, 6.199, 14.716], [8.635, 1.041, 17.962], [4.954, 2.389, 20.874], [1.855, 6.242, 12.217], [8.292, 5.842, 15.399], [1.84, 5.047, 15.108], [8.003, 7.445, 13.307], [6.886, 6.991, 15.552]]}, "structure_after_r2SCAN": {"cell_angstrom": [10.5, 10.5, 30.0], "elements": "O Si Si Si O O O Si O O O O O O O Si O O Si Si O O Si O O Si O O Si O Si O Si O Si O O O Si O O O O O Si Si O O O Si O O O O Si O O Si O O O O O Si O Si O Si Si Si O O O O O Hf O Hf O O Hf Hf Hf Hf Hf O O O Hf O O O O Hf O Hf O O O O O O O O O O O O O Hf O Hf Hf O Hf Hf O O O O Hf Hf O O O Hf O O Hf O Hf Hf Hf O O O Hf O O O O Hf O O O O Ge Ra Ge O Ra O Ra O O Ge O Ra O O Ge O O O", "tags": "11101010011010101100010010001110100001111110111101101010100001010011101011112111111121212122222122121222122212212221111121112221112222112212212111111111111111111111", "positions_angstrom": [[7.087, 1.608, 15.669], [7.559, 9.898, 10.255], [2.396, 7.406, 11.429], [6.634, 8.382, 7.625], [6.923, 0.851, 10.544], [3.826, 2.789, 8.94], [9.178, 10.207, 10.185], [9.465, 2.589, 8.393], [0.504, 2.255, 7.929], [5.42, 7.825, 13.162], [1.507, 7.579, 10.112], [0.215, 10.23, 7.886], [7.468, 9.007, 11.603], [9.564, 5.928, 6.206], [3.756, -0.12, 13.511], [0.152, 10.073, 6.251], [0.091, 4.172, 12.702], [6.569, 3.282, 11.153], [8.408, 1.641, 5.956], [4.251, 2.934, 7.4], [5.741, 6.997, 7.627], [2.856, 8.146, 14.781], [5.97, 5.375, 7.548], [7.142, 5.053, 6.484], [6.281, 5.95, 11.399], [5.689, 0.572, 6.218], [8.088, 7.968, 7.082], [10.138, 7.206, 8.516], [10.117, 0.948, 10.718], [4.349, 5.52, 13.269], [5.978, 4.619, 10.527], [8.391, 1.663, 7.591], [3.441, 3.178, 10.482], [6.766, 9.087, 9.067], [2.854, 0.858, 6.264], [1.548, 0.157, 5.592], [4.211, 0.313, 5.548], [1.124, 0.783, 10.094], [0.034, 6.9, 9.997], [4.241, 2.106, 14.482], [4.368, 4.476, 10.684], [9.822, 9.144, 12.973], [1.938, 3.644, 10.806], [4.683, 4.481, 7.101], [8.745, 8.229, 12.241], [2.489, 9.353, 13.769], [3.96, 7.19, 11.158], [9.447, 2.274, 10.001], [3.076, 2.492, 6.339], [6.898, 1.863, 11.823], [10.649, 5.316, 10.279], [6.43, 4.784, 8.984], [9.469, 7.407, 11.078], [9.149, 4.119, 7.996], [5.02, 6.56, 12.233], [2.651, 0.53, 7.874], [2.136, 8.697, 12.337], [9.586, 7.378, 6.982], [9.504, 0.503, 5.558], [8.792, 3.213, 5.557], [6.974, 1.133, 5.367], [3.675, 2.011, 11.618], [6.045, 9.573, 6.712], [4.193, 1.419, 13.027], [5.433, 1.809, 7.255], [8.686, 4.574, 6.502], [10.435, 1.027, 12.283], [10.277, 0.059, 13.594], [1.004, 4.751, 11.522], [1.196, 0.878, 8.508], [8.132, 2.086, 12.802], [10.424, 8.464, 6.085], [8.246, 1.946, 21.192], [3.726, 4.146, 19.06], [1.391, 1.542, 21.324], [8.219, 5.716, 19.249], [10.034, 0.248, 23.111], [3.033, 3.008, 20.746], [4.789, 7.124, 21.327], [9.345, 4.208, 19.699], [6.747, 8.194, 20.812], [10.181, 2.798, 20.753], [10.111, 8.178, 20.578], [4.859, 5.527, 19.985], [6.534, 4.027, 24.499], [1.365, 3.996, 20.628], [4.785, 7.979, 24.864], [2.924, 1.627, 19.174], [4.785, 6.611, 23.393], [6.217, 1.855, 18.993], [3.03, 2.776, 22.913], [6.534, 5.494, 23.105], [10.037, 2.776, 22.916], [10.033, 4.025, 24.502], [3.032, 0.247, 23.108], [1.401, 0.228, 19.712], [4.781, 2.729, 24.864], [1.286, 7.975, 24.865], [4.814, 0.42, 17.05], [10.033, 5.495, 23.109], [5.876, 9.527, 19.595], [1.286, 2.728, 24.876], [1.283, -0.082, 24.926], [8.284, -0.078, 24.925], [1.271, 9.365, 21.19], [8.28, 5.173, 24.923], [6.541, 2.774, 22.916], [4.785, -0.08, 24.918], [4.723, 4.132, 21.398], [4.784, 1.361, 23.392], [6.541, 8.024, 22.91], [4.674, 0.574, 19.237], [1.283, 6.61, 23.391], [1.283, 5.172, 24.923], [8.284, 6.612, 23.391], [3.064, 6.098, 14.663], [8.396, 9.265, 20.647], [7.484, 3.932, 14.675], [3.187, 9.558, 19.436], [1.253, 6.848, 21.162], [10.034, 9.272, 24.496], [2.837, 8.019, 20.812], [6.401, 6.901, 19.2], [9.741, 6.935, 18.98], [3.036, 5.496, 23.109], [6.536, 9.275, 24.495], [10.036, 8.024, 22.909], [9.926, 2.965, 15.139], [6.438, 2.781, 20.794], [6.581, 4.417, 19.661], [1.283, 1.363, 23.4], [8.286, 1.365, 23.398], [3.033, 9.272, 24.495], [8.289, 2.73, 24.875], [8.222, 6.704, 21.182], [-0.059, 1.606, 19.192], [3.033, 4.024, 24.5], [6.537, 0.246, 23.106], [0.12, 9.391, 18.963], [4.786, 5.172, 24.926], [8.287, 7.978, 24.866], [5.504, 0.56, 15.281], [3.033, 8.024, 22.908], [3.336, 6.798, 19.259], [3.912, 5.817, 16.278], [1.25, -0.222, 14.242], [6.721, 7.814, 14.312], [1.291, 5.27, 18.354], [0.058, 4.418, 14.444], [6.423, 9.287, 15.168], [4.71, 8.084, 17.417], [7.952, 5.005, 17.303], [5.374, 3.61, 16.99], [5.792, 1.147, 12.801], [9.227, 0.6, 14.662], [8.371, 2.257, 14.574], [9.626, 5.777, 15.064], [8.425, 0.234, 18.331], [4.788, 1.478, 21.157], [1.824, 6.042, 12.192], [8.019, 5.306, 15.618], [1.642, 4.776, 15.005], [8.119, 7.316, 13.406], [6.75, 6.571, 15.536]]}, "run_times": ["melt and quench of 2 cells with the learned potential PET-MAD, 64 runs (164 atoms): 2,034 to 4,594 s each on 4 vCPUs (AMD EPYC, Intel Xeon).", "r²SCAN relaxation, 128 runs (164 atoms): 271 to 3,019 s each on 16 vCPUs (AMD EPYC, Intel Xeon).", "HSE06 single point, 4 runs (164 atoms): 438 to 837 s each on 16 vCPUs (AMD EPYC, Intel Xeon)."]}